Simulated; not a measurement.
{"formula": "BaIn2P2", "space_group": "P6_3/mmc", "property": "orbital make-up of the electronic states", "method": {"name": "r²SCAN+rVV10, with Löwdin's projections of the states", "program": "our DFT code", "known_error": "In our tests on 61 crystals, our DFT code and VASP agreed within 0.05 eV on a centre and 1 point on a share nine times in ten, but another choice of orbitals often changes a share by 10 to 60% of itself, and typically moves a centre by 0.1 eV, or by 0.3 for an early metal's d and 0.7 for a metal's p."}, "notes": ["Our DFT code projects the states on free atoms' orbitals, made orthogonal by Löwdin's method, and our own script averages over energy, so counts and shares are approximate.", "A shell's centre is the mean energy of the middle 80% of its filled states, over all its element's atoms, and its marks are the means around their 10% and 90% points. Its count includes its share of the bonds, so a formally empty shell has one too.", "Energies are from the valence-band top, and states are counted down to −17 eV. A shell may have gaps between its marks, so its centre is a mean and needn't be a level. Weight in a distant band can pull a mark far out, and the centre too.", "The shares of the highest filled and the lowest empty state are means over any states that are degenerate with them. Those within 0.3 eV can differ, since a flatter band nearby can outweigh that state.", "The rest of the states lies in shells that aren't named, such as most elements' outer s, or in no orbital, as between the atoms. At the lowest empty state it is so large that the named shells are a poor description. Most metals' empty p shells aren't projected on, so their neighbours' counts and shares take in part of that weight.", "The empty d shell of Ba is projected on for the shares, and not for the counts.", "The d shell of Ba is wide enough to take in part of the neighbours' states, so its weight in the filled states can be too high.", "These states are calculated without spin–orbit coupling, which would split Ba 5p and In 5p."], "caution": "The crystal's structure or ground state is in some doubt; see the notes after the results.", "values": {"filled_shells": {"Ba 5p": {"electrons_per_atom": 6.0, "centre_eV": -13.89, "lower_mark_eV": -14.3, "upper_mark_eV": -12.6}, "In 5s": {"electrons_per_atom": 1.1, "centre_eV": -6.22, "lower_mark_eV": -10.7, "upper_mark_eV": -3.0}, "In 5p": {"electrons_per_atom": 1.8, "centre_eV": null, "lower_mark_eV": null, "upper_mark_eV": -1.6}, "P 3p": {"electrons_per_atom": 4.2, "centre_eV": -2.92, "lower_mark_eV": -6.0, "upper_mark_eV": -1.5}}, "shares_within_0.3_eV_of_the_valence_band_top_percent": {"P 3p": 67, "In 5p": 15, "In 5s": 7, "Ba 5d": 5, "the rest": 7}, "shares_within_0.3_eV_of_the_conduction_band_bottom_percent": {"Ba 5d": 62, "P 3p": 17, "In 5p": 6, "In 5s": 4, "the rest": 10}, "shares_of_the_highest_filled_state_percent": {"P 3p": 73, "In 5p": 16, "In 5s": 5, "the rest": 5}, "shares_of_the_lowest_empty_state_percent": {"In 5s": 33, "In 5p": 7, "Ba 5d": 6, "P 3p": 2, "the rest": 52}}, "structure": {"cell": {"a": 4.177, "c": 18.349}, "sites": [["Ba", "2a", 0, 0, 0], ["In", "4f", "1/3", "2/3", 0.1743], ["P", "4f", "1/3", "2/3", 0.6148]], "relaxed_in": "r²SCAN+rVV10", "starting_structure": "a guess, made by putting other elements into another crystal's structure, and relaxing or resizing it with learned potentials"}, "ground_state": {"method": "r²SCAN+rVV10", "program": "our DFT code", "energy_above_hull_meV_per_atom": 6, "magnetic_order": "none"}, "notes_on_the_results": {"notes": ["Part of In 5p lies far down, among the s bands, which pull its lower mark down to −10.8 eV, and can pull its centre too, which comes out at −4.19 eV, so neither is given as a value.", "The highest energy at which Ba 5p holds most of the states is −13.49 eV, and the next band begins 1.70 eV above that.", "The remaining notes are on the crystal's structure and ground state.", "The crystal lies 6 meV per atom above another structure of this formula, a measured one (COD 2017325) in space group P2_1/m.", "At its size, the gap in r²SCAN+rVV10 is typically 20 to 40% too narrow, by our tests, and can be under half the real one."]}, "run_times": {"this_property": ["Our DFT code, r²SCAN+rVV10 single point with density of states, 2 runs (10 atoms, 192 k-points, 675-point k-mesh for the density of states): 11 to 13 s each on 16 vCPUs (AMD EPYC).", "Of these, the runs added for the analysis of the shells (methods run: r²SCAN+rVV10) used 2.9 vCPU-minutes.", "Of these, the runs added for the analysis of the band edges (methods run: r²SCAN+rVV10) used 3.5 vCPU-minutes.", "A calculation may also rest on runs that weren't added for it."]}}